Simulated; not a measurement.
{"formula": "VPO4", "space_group": "Cc", "property": "magnetic ground state among collinear orders", "method": {"name": "r²SCAN+U (U = 1 eV on V)", "program": "dft", "known_error": "On oxides and halides with a U in our tests, it told rightly whether a magnet has a net moment or is an antiferromagnet in 158 of 184, missed measured ordered moments by 0.3 μB on average, and gave an order to 10 of 11 that really have none. Its competing phases and elements may have used any of our builds. Put on one zero, their energies agreed within 0.13 meV per atom in nine of ten, but about one magnetic run in fifty ended in another state."}, "notes": ["The moments are spins alone, and a site's is that within a sphere whose radius is about 0.4 of its atom's shortest bond.", "In our tests on oxides, the gap in r²SCAN with a U missed measured ones by 0.5 eV on average, and was about as often too wide as too narrow."], "caution": "Some of these results are doubtful; see the notes after them.", "values": {"magnetic_order": "ferromagnetic", "kind_of_order_is_decided_in_this_method": false, "net_moment_μB_per_formula_unit": 2.0, "magnetisation_T": 0.39, "site_moments_μB": {"V": 1.6}, "list_of_orders": [{"order": "spins opposed in all of the V–V pairs at 3.41 Å, all at 5.39 Å and none at 7.24 Å", "energy_meV_per_magnetic_atom": -0.2}, {"order": "parallel spins", "energy_meV_per_magnetic_atom": 0}, {"order": "spins opposed in half of the V–V pairs at 3.41 Å, half at 5.39 Å and all at 7.24 Å", "energy_meV_per_magnetic_atom": 1.2}, {"order": "spins opposed in half of the V–V pairs at 3.41 Å, half at 5.39 Å and none at 7.24 Å", "energy_meV_per_magnetic_atom": 1.2}]}, "measured": ["Measured on VPO4 (Cmcm): ordered moment 0.8 μB (for V, 2 K, neutron powder diffraction).", "Measured on VPO4 (Cmcm): ordered moment 0.8 μB (for V, at 2 K, by neutron diffraction, on a powder)."], "structure": {"cell": {"a": 5.738, "b": 9.112, "c": 5.296, "beta": 120.46}, "sites": [["V", "4a", 0, 0.1176, 0], ["P", "4a", 0.0298, 0.3713, 0.5277], ["O", "4a", 0.1077, 0.2836, 0.3316], ["O", "4a", 0.2672, 0.0371, 0.8672], ["O", "4a", 0.2875, 0.4702, 0.6767], ["O", "4a", 0.502, 0.2178, 0.2503]], "relaxed_in": "r²SCAN+U (U = 1 eV on V)", "starting_structure": "a calculated one from the Alexandria database"}, "ground_state": {"method": "r²SCAN+U", "program": "dft", "energy_above_hull_meV_per_atom": 94}, "notes_on_the_results": {"notes": ["By their coarse meshes of k-points, the list's energies can be several meV off.", "The crystal lies 94 meV per atom above another structure of this formula, a measured one (COD 8103857) in space group Cmcm.", "The magnetic order is undecided, since the lowest states are too close to rank with confidence. One of them has opposed spins and no net moment, and the values are for another.", "No state is clearly lower than this one, of those found from 12 collinear starts. The list's distances and energies, per V, are from rougher runs with fewer k-points, on the structure relaxed from parallel spins. With the full k-points, and relaxed only where that promised a gain, the best other state lies 0.2 meV per V lower. That is so slight that parallel spins are shown by convention. The gap depends on the order: in r²SCAN+U and on the same k-points, another state, with opposed spins and no net moment, has a gap that is 0.37 eV wider. The list leaves out further states, from +2.6 up.", "The electrons with a U may settle in several states, and this is the lowest that a search found in this cell."]}}